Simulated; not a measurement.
{"formula": "Zr4Al2CN", "space_group": "P-3m1", "property": "Bader charges", "method": {"name": "r²SCAN, with Bader's analysis of the density", "program": "our DFT code", "known_error": "In our tests on over 100 crystals, our DFT code's and VASP's mean charges of an element differed by 0.01 e in the median, and by about 0.3 e at most, in perchlorates, where our DFT code's match a calculation with all the electrons."}, "notes": ["Sites are numbered by element in the order of the structure's list, and are given only where an element's atoms differ by 0.05 e or more.", "A Bader charge is not an oxidation state: in a salt it's usually smaller, and in an alloy it also counts how the atoms share the space.", "Our own script averages the atoms' charges, and gives any maximum of the density on a bond between two like atoms of a non-metal or metalloid to those atoms.", "Electrons between the atoms, as in an electride, count as an atom's unless the density has a maximum there."], "values": {"mean_charges_e": {"Zr": 1.51, "Al": -0.96, "C": -2.17, "N": -1.96}, "charges_of_unlike_sites_e": {"Zr1": 1.56, "Zr2": 1.47}, "mean_basin_volumes_Å3": {"Zr": 14.6, "Al": 25.0, "C": 14.2, "N": 12.5}}, "structure": {"cell": {"a": 3.287, "c": 14.435}, "sites": [["Zr", "2d", "1/3", "2/3", 0.0885], ["Zr", "2d", "1/3", "2/3", 0.4131], ["Al", "2d", "1/3", "2/3", 0.7477], ["C", "1a", 0, 0, 0], ["N", "1b", 0, 0, 0.5]], "relaxed_in": "r²SCAN", "starting_structure": "a calculated one, made by putting other elements into a structure from the Materials Project or the Crystallography Open Database and relaxing it with the learned potential PET-OMat"}, "ground_state": {"method": "r²SCAN", "program": "our DFT code", "energy_above_hull_meV_per_atom": 77, "magnetic_order": "none"}, "run_times": {"this_property": ["Our DFT code, r²SCAN single point with Bader charges (8 atoms, 900 k-points): 19 s on 4 vCPUs (AMD EPYC)."]}}